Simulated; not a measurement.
{"step": "Al(CH3)F* → AlF* + CH3*", "face": "Mo(110)", "about": "Part of a network of reactions for the thermal atomic layer deposition of Mo on itself. The slab was cut from the crystal at rev-vdW-DF2's lattice (a = 3.149 Å), and is 6.7 Å thick, with its lowest 50% of atoms held. In rev-vdW-DF2's tests of this slab with Cl, CO and an adatom, a finer k-mesh than the energies' moved an energy of adsorption by up to 0.03 eV (1.5%), a wider cell (where the site was the same) by 0.02 eV (0.8%), and more held layers by 0.02 eV (0.9%), where the percentages are of those energies' mean size. ", "method": "Plane-wave PAW DFT in our DFT code. rev-vdW-DF2 made the structures and vibrations, from starts that learned potentials proposed, and r²SCAN+rVV10, optB88-vdW and RPBE are single points on those structures. optB88-vdW is close kin to rev-vdW-DF2, so their agreement shows little, and RPBE has no dispersion, so it binds large fragments too weakly. A star marks what is adsorbed. Each fragment is alone in its cell on a clean face, where a film that grows is crowded and rough. Energies are electronic, with no zero-point energy unless they say so. The slab is Mo64, with its lowest 32 atoms held, in a cell of 1.12 nm² by 25 Å, with a dipole correction. Its k-mesh is 2×2 shifted for structures and 3×3 for energies, which are extrapolated from a Gaussian smearing of 0.2 eV. Each energy had a search for lower electronic states. rev-vdW-DF2's also tested for a magnet, and the other methods have spin only where it found one. Wavenumbers are with the slab held still, so by the reduced mass the stretch of a bond to one of its atoms is too low, by up to about half where that atom is much the lighter. Reactants and products are each at their lowest found, and apart, from runs that aren't among those timed here. Atoms count as bonded within 1.22 times the sum of their covalent radii plus 0.1 Å, and hollows of different stacking aren't told apart.", "search": "The learned potential PET-MAD began 18 scans and 40 guesses with the bonds half made, and refined the lowest, which it also tried at 24 other places. Another learned potential climbed from 32 copies of the lowest tops. DFT tried 2 of the lowest paths, and a lower one may exist. Moves between sites and conformers are taken to be faster than the step. One calculator jumped between all these structures, which is the likely cause of any warning on its trajectory's energy.", "known_errors": ["Against 15 barriers of small molecules on Ru, Rh, Ir and NiAl, derived from measurements (three are those of functionals that match molecular beams, one of them RPBE), the mean absolute error was 0.41 eV (46% of the mean size) in rev-vdW-DF2, 0.50 (55%) in r²SCAN+rVV10, 0.35 (39%) in optB88-vdW and 0.16 (18%) in RPBE. On average rev-vdW-DF2 put the 7 from the gas 0.56 eV (77%) too low, the 5 splittings on the surface 0.29 eV (31%) too low and the 3 recombinations 0.28 eV (22%) too high. In rev-vdW-DF2, 29 differences between them of over 0.2 eV (0.87 on average) were 58% off, and 86% had the right sign. So rev-vdW-DF2 missed our pass mark (0.2 eV and 25%, with differences under 50% off and 85% right in sign). RPBE met it. Trends between faces are barely tested. No measured case had a halogen, a precursor or a large ligand, or was on Mo or a silicide.", "In all 26 whole reactions that were checked against tabulated enthalpies (of metal halides, carbonyls and RuO₄), all four methods put the way from the gaseous precursor to the film too far uphill, by a mean 1.6 to 1.9 eV a molecule (47% to 57% of the mean size). Their spread doesn't show this error, and how it's shared among the steps is unknown.", "A random 162 steps were searched again on PET-MAD alone, about three times as hard and from another seed. In rev-vdW-DF2 its top was over 0.1 eV lower (about 14% of a typical barrier) in 24, and that much higher in 11. Only 10 of the lower ones were converged saddles that lead to the products, and those were at most 0.5 eV lower.", "As a test of the program alone, VASP made r²SCAN+rVV10 single points on the same structures for 1099 steps of smaller fragments without spin. Its barriers differed from our DFT code's by a mean 0.004 eV (0.6% of their mean size), and by at most 0.03."], "outcome": "On the lowest proposed path DFT found no saddle, and its start relaxed straight to the products. The top is no stationary point: DFT relaxed it with its reacting coordinates held where PET-MAD's path was highest, and with springs on any other bond within the adsorbate that was about to part.", "top_above_the_reactants_eV": {"rev-vdW-DF2": 0.01, "r²SCAN+rVV10": -0.05, "optB88-vdW": 0.14, "RPBE": 0.26, "range": "0.31 eV, 270% of their mean size (0.19 eV without RPBE)"}, "reaction_energy_eV": {"rev-vdW-DF2": -0.63, "r²SCAN+rVV10": -0.67, "optB88-vdW": -0.51, "RPBE": -0.41, "range": "0.26 eV, 47% of their mean size (0.16 eV without RPBE)", "signs": "agree"}, "rates": {"about": "By transition-state theory, at kT/h over the highest in free energy of the top and the two sides, with no tunnelling, diffusion or count of equivalent paths. Where two fragments meet, a constant is per site, and is to be multiplied by both coverages. The adsorbate's atoms vibrate harmonically on a rigid slab, with imaginary modes and those under 50 cm⁻¹ raised to that, which understates the entropy of what is loosely bound.", "°C": [200, 300, 400], "forward": {"rev-vdW-DF2_zero_point_change_to_the_top_eV": -0.07, "rev-vdW-DF2_prefactor_over_the_top_at_300_°C_per_s": "3.5e+11", "log10_rate_constant_per_s": {"rev-vdW-DF2": [12.2, 12.1, 12.0], "r²SCAN+rVV10": [12.8, 12.6, 12.4], "optB88-vdW": [10.8, 10.9, 11.0], "RPBE": [9.5, 9.8, 10.1], "range": [3.3, 2.8, 2.3], "range_without_RPBE": [2.0, 1.7, 1.4]}}, "backward": {"rev-vdW-DF2_zero_point_change_to_the_top_eV": -0.03, "rev-vdW-DF2_prefactor_over_the_top_at_300_°C_per_s": "3.8e+12", "log10_rate_constant_per_s": {"rev-vdW-DF2": [6.1, 7.2, 8.0], "r²SCAN+rVV10": [6.3, 7.4, 8.2], "optB88-vdW": [5.9, 7.1, 7.9], "RPBE": [5.7, 6.9, 7.8], "range": [0.6, 0.5, 0.4], "range_without_RPBE": [0.4, 0.3, 0.3]}}}, "in_rev-vdW-DF2": {"apart": {"Al(CH3)F*": "Al to 4 Mo; F to 1 Mo", "AlF*": "Al to 4 Mo", "CH3*": "C to 3 Mo"}, "along_the_path": {"top": {"eV_against_the_top_on_the_structures_mesh": 0.0, "parting_Al1–C2_Å": 2.32, "bonded": "Al to 4 Mo; C to 3 Mo; H to 1 Mo (×2)"}, "after": {"eV_against_the_top_on_the_structures_mesh": -0.31, "parting_Al1–C2_Å": 3.14, "bonded": "Al to 3 Mo; C to 3 Mo; H to 1 Mo"}}, "at_the_top": {"bonds_to_the_slab_Å": {"Al1–Mo(s)": [2.6, 2.66, 2.84, 3.12], "C2–Mo(s)": [2.36, 2.49, 2.62], "H3–Mo(s)": [2.12], "H5–Mo(s)": [2.13]}, "own_bonds_Å": {"Al1–C2": 2.32, "C2–H3": 1.15, "C2–H4": 1.11, "C2–H5": 1.15, "Al1–F6": 1.67}, "bader_charge_e": -0.12, "bader_charges_e": {"Al1": 1.44, "C2": -0.72, "H3": -0.02, "H4": 0.09, "H5": -0.02, "F6": -0.88}, "work_function_eV": {"clean": 4.84, "with_it": 5.07}, "d_band_centre_of_the_bonded_atoms_when_clean_eV": -0.21, "largest_move_of_a_slab_atom_Å": 0.11, "wavenumbers_cm-1": "158i 69 96 151 178 208 231 259 366 536 702 796 1139 1297 1463 2383 2440 2880", "structure_Å": "Al1 0.00 0.00 2.06; C2 -2.27 -0.44 1.90; H3 -2.98 0.47 1.85; H4 -2.01 -0.44 2.98; H5 -2.95 -1.36 1.91; F6 0.10 0.08 3.73; Mo(s) -1.12 -1.31 0.04; Mo(s) -2.08 1.27 0.11; Mo(s) 1.56 -1.27 0.06; Mo(s) 0.68 1.37 -0.04; Mo(s) -3.91 -1.24 0.01"}}, "notes": ["In r²SCAN+rVV10 the top lies below the reactants or the products, so the barrier is only the rise to the higher of those."], "run_times": ["a search for a fragment's poses with the learned potential PET-MAD (70 atoms): 589 s on 16 vCPUs (Intel Xeon).", "a search for a step's saddles with the learned potential PET-MAD (70 atoms): 969 s on 16 vCPUs (Intel Xeon).", "rev-vdW-DF2 search for a saddle and its ends in our DFT code, with the learned potential PET-MAD choosing the steps, 2 runs (70 atoms): 654 to 694 s each on 16 vCPUs (AMD EPYC, Intel Xeon).", "rev-vdW-DF2 relaxation of a slab in our DFT code (64 atoms): 29 s on 16 vCPUs (AMD EPYC).", "rev-vdW-DF2 single point on a slab in our DFT code, with a search for lower electronic states, 3 runs (64 to 70 atoms): 20 to 426 s each on 16 vCPUs (AMD EPYC).", "r²SCAN+rVV10 single point on a slab in our DFT code, with a search for lower electronic states, 2 runs (64 to 70 atoms): 163 to 166 s each on 16 vCPUs (AMD EPYC).", "optB88-vdW single point on a slab in our DFT code, with a search for lower electronic states, 2 runs (64 to 70 atoms): 41 to 121 s each on 16 vCPUs (AMD EPYC, Intel Xeon).", "RPBE single point on a slab in our DFT code, with a search for lower electronic states, 2 runs (64 to 70 atoms): 45 to 124 s each on 16 vCPUs (AMD EPYC, Intel Xeon).", "searches for saddles and their ends with a learned potential, and not DFT (70 atoms): 13 s on one shared H100.", "rev-vdW-DF2 force constants of an adsorbate by finite differences in our DFT code (70 atoms): 934 s on 16 vCPUs (Intel Xeon)."]}